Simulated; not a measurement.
{"formula": "Ba4Pt2Au", "space_group": "I-42d", "property": "electric field gradients and quadrupole couplings", "method": {"name": "r²SCAN", "program": "dft", "known_error": "These runs use's own PAW data, which differ from the ground state's."}, "notes": ["The gradients are for atoms at rest. Vzz is the tensor's principal value of largest size. A coupling is the size of eQVzz/h, for the isotope's tabulated quadrupole moment Q (Stone, IAEA, INDC(NDS)-0833, 2021).", "Spin–orbit coupling is left out, which can move the gradients at and beside Pt and Au. In our tests it moved some heavy elements' by next to nothing, and Bi's in Bi₂Se₃ by over half.", "We haven't compared a gradient at Pt with measurement, so the known error doesn't cover it."], "caution": "Some of these results are doubtful; see the notes after them.", "values": {"sites": {"Ba": {"Vzz_1e21_V_per_m2": -3.51, "asymmetry": 0.2, "isotope": "137Ba", "quadrupole_coupling_size_MHz": 20.0, "highest_NQR_line_MHz": 10.1}, "Pt": {"Vzz_1e21_V_per_m2": -11.8, "asymmetry": 0.51}, "Au": {"Vzz_1e21_V_per_m2": -10.8, "asymmetry": 0.0, "Vzz_axis": "along c", "isotope": "197Au", "quadrupole_coupling_size_MHz": 143, "highest_NQR_line_MHz": 71.3}}}, "structure": {"cell": {"a": 9.82, "c": 9.738}, "sites": [["Ba", "16e", 0.0667, 0.1818, 0.3181], ["Pt", "8d", 0.3702, 0.25, 0.125], ["Au", "4a", 0, 0, 0]], "relaxed_in": "r²SCAN", "starting_structure": "a calculated one from the Alexandria database"}, "ground_state": {"method": "r²SCAN", "program": "dft", "energy_above_hull_meV_per_atom": 11, "magnetic_order": "none"}, "notes_on_the_results": {"notes": ["By Löwdin's projections in the DFT code, Au's d orbitals hold 9.72 electrons, and dxy + dx²−y² − (dxz + dyz)/2 − dz² is −0.01, with z along the axis of Vzz. These counts move charge from anions to cations, so they compare only between sites with like neighbours, and to about 0.03 electron. A positive imbalance makes Vzz more positive, but uneven p orbitals, which aren't counted, often outweigh it.", "The gradient at Pt is what is left of large parts that cancel.", "The gradient at Au is less sure than the known error says. Those of linear gold(I) were 11 to 38% too small, and those of square-planar gold(III) up to 1.9 mm/s off, most of all where the measured one is near zero.", "At Ba and Pt, a coarser mesh of k-points may change the gradient by up to a quarter, or by 0.04 × 10²¹ V/m² where it is small."]}, "run_times": {"this_property": ["r²SCAN single point with electric field gradients (14 atoms, 8×8×8 k-mesh): 2.9 min on 4 vCPUs (Intel Xeon).", "r²SCAN single point with electric field gradients on a coarser k-mesh as a check (14 atoms, 192 k-points): 1.8 min on 4 vCPUs (Intel Xeon).", "r²SCAN single point (14 atoms, 192 k-points): 73 s on 4 vCPUs (AMD EPYC).", "Together these used 24 vCPU-minutes."]}}